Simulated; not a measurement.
{"formula": "LuNi4Cd", "space_group": "F-43m", "property": "optical response and colour of a metal", "method": {"name": "r²SCAN", "program": "dft", "known_error": "In our tests on 21 metals, its reflectance near 633 nm missed the measured one by 4 percentage points in the median, but by 19 to 28 in copper, TiN and AuAl₂, and in an earlier test by 38 in VN."}, "notes": ["The spectrum is that of independent particles, without local fields or spin–orbit coupling. The free electrons' damping isn't calculated, but taken as 0.1 eV. The transitions between bands are smeared by 0.1 eV, and their lifetimes, which would smooth peaks and dips, are left out.", "A reflectance is a flat surface's at normal incidence, and the colour is that of its mirror reflection in daylight. They and ε are means over polarisations. The film is free-standing and has that mean ε, and the sunlight is AM1.5G. The sphere is far smaller than the wavelength, and a value for a range is a mean over photon energy.", "The lowest plasmon is taken as the first energy at which ε₁ rises through zero with an ε₂ under 2, or under 5 if that zero is sharp. The strongest peak of energy loss can lie far higher. Over 8 eV ε₁ often grazes zero, so the plasmon can be many eV wide, and another zero could have counted. Its energy hasn't been tested against measurement."], "caution": "The crystal's structure or ground state is in some doubt; see the notes after the results.", "values": {"unscreened_plasma_energy_of_free_electrons_eV": 3.82, "lowest_plasmon_eV": 8.97, "interband_onset_eV": null, "reflectance_percent": {"450 nm": 46, "550 nm": 62, "633 nm": 67, "650 nm": 68}, "permittivity_at_633_nm": {"ε1": -12, "ε2": 17}, "interband_ε2": {"0.5 eV": 81, "0.75 eV": 72, "1 eV": 39, "1.25 eV": 42, "1.5 eV": 31, "2 eV": 16, "3 eV": 9.1, "5 eV": 7.3}, "plasmonic_quality_−ε1/ε2_at_633_nm": 0.67, "colour_CIELAB": {"L*": 82, "a*": 0, "b*": 14, "C*": 14}, "sunlight_absorbed_by_an_opaque_piece_percent": 37, "daylight_through_a_10_nm_film_percent": 31, "absorption_of_a_small_sphere_in_water_um2_per_um3": {"400 to 700 nm": 22, "700 to 1350 nm": 4.0}, "mean_interband_ε2_from_800_to_2500_nm": 53}, "structure": {"cell": {"a": 6.901}, "sites": [["Lu", "4a", 0, 0, 0], ["Ni", "16e", 0.6242, 0.6242, 0.6242], ["Cd", "4c", 0.25, 0.25, 0.25]], "relaxed_in": "r²SCAN", "starting_structure": "a calculated one from the Materials Project"}, "ground_state": {"method": "r²SCAN", "program": "dft", "energy_above_hull_meV_per_atom": 0, "magnetic_order": "none", "kind_of_order_is_decided_in_this_method": false}, "notes_on_the_results": {"notes": ["The mean ε₁ first rises through zero at 0.40 eV, but with an ε₂ of 79 that is too damped to count as a plasmon. The lowest zero that is sharp, or has little loss, is the plasmon at 8.97 eV.", "Up to 8 eV, the mean ε₂ of the transitions between bands has local peaks of 91 at 0.6 eV and 13 at 4.3 eV. It is already over 1 at 0.3 eV, the lowest energy that is looked at, so no onset is given. A clear window, in which it stays under 1 just above the plasmon, is looked for only where the plasmon lies under 5 eV.", "Between 0.5 and 5 eV, a small sphere of it in water absorbs with its most prominent peak at 4.04 eV, where its cross-section for each volume is 41 μm² per μm³ and ε is −0.38 + 9.6i. By 5 eV that cross-section has risen further, to 64. The sphere's plasmon needs ε₁ near −3.5 and a small ε₂.", "The remaining notes are on the crystal's structure and ground state.", "A rougher run with a net moment of 1 μB held in the primitive cell lay 6.2 meV per atom lower, so a state with moments probably lies lower."]}, "run_times": {"this_property": ["r²SCAN single point with independent-particle optics (6 atoms, 9×9×9 k-mesh, 52 empty bands): 3.3 min on 4 vCPUs (AMD EPYC)."]}}